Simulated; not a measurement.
{"formula": "Mg6Ga2Al", "space_group": "C2/m", "property": "electric field gradients and quadrupole couplings", "method": {"name": "r²SCAN", "program": "dft", "known_error": "In our tests on 74 crystals, 83 quadrupole couplings of various elements lay typically 10% from the measured ones, and within 25% four times in five, though small ones can be far off."}, "notes": ["The gradients are for atoms at rest. Vzz is the tensor's principal value of largest size. A coupling is the size of eQVzz/h, for the isotope's tabulated quadrupole moment Q (Stone, IAEA, INDC(NDS)-0833, 2021). A site's number counts its element's sites in the structure's order."], "caution": "Some of these results are doubtful; see the notes after them.", "values": {"sites": {"Mg1": {"Vzz_1e21_V_per_m2": -0.28, "asymmetry": 0.73, "isotope": "25Mg", "quadrupole_coupling_size_MHz": 1.37, "highest_NQR_line_MHz": 0.378}, "Mg2": {"Vzz_1e21_V_per_m2": 0.15, "asymmetry": 0.22, "isotope": "25Mg", "quadrupole_coupling_size_MHz": 0.72, "highest_NQR_line_MHz": 0.214}, "Mg3": {"Vzz_1e21_V_per_m2": -0.25, "asymmetry": 0.06, "isotope": "25Mg", "quadrupole_coupling_size_MHz": 1.22, "highest_NQR_line_MHz": 0.365}, "Ga": {"Vzz_1e21_V_per_m2": 0.7, "asymmetry": 0.51, "isotope": "69Ga", "quadrupole_coupling_size_MHz": 2.9, "highest_NQR_line_MHz": 1.51}, "Al": {"Vzz_1e21_V_per_m2": -1.59, "asymmetry": 0.27, "Vzz_axis": "at 39° to its shortest bond (to Mg)", "isotope": "27Al", "quadrupole_coupling_size_MHz": 5.64, "highest_NQR_line_MHz": 1.67}}}, "structure": {"cell": {"a": 9.648, "b": 4.285, "c": 9.069, "beta": 107.96}, "sites": [["Mg", "4i", -0.0036, 0, 0.3215], ["Mg", "4i", 0.332, 0, 0.1034], ["Mg", "4i", 0.3312, 0, 0.4445], ["Ga", "4i", 0.3357, 0, 0.7786], ["Al", "2a", 0, 0, 0]], "relaxed_in": "r²SCAN", "starting_structure": "a calculated one from the Alexandria database"}, "ground_state": {"method": "r²SCAN", "program": "dft", "energy_above_hull_meV_per_atom": 77, "magnetic_order": "none"}, "notes_on_the_results": {"notes": ["By Löwdin's projections, Al's p orbital along the axis of Vzz holds 1.19 electrons, and the two across it 0.80 each on average. These counts move charge from anions to cations, so they compare only between sites with like neighbours, and to about 0.03 electron. In our tests such counts followed large changes of a gradient, but not always those of about 10%.", "At Mg1, Mg2, Mg3 and Ga, a coarser mesh of k-points may change the gradient by up to a quarter, or by 0.04 × 10²¹ V/m² where it is small."]}, "run_times": {"this_property": ["r²SCAN single point with electric field gradients, 2 runs (9 atoms): 11 s (1,152 k-points) and 26 s (2,400 k-points) on 16 vCPUs (AMD EPYC).", "r²SCAN single point (9 atoms, 540 k-points): 27 s on 16 vCPUs (AMD EPYC).", "Together these used 17 vCPU-minutes."]}}